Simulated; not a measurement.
{"formula": "MoNi9Al2", "space_group": "P4/mmm", "property": "relaxed structure and formation energy", "method": {"name": "r²SCAN", "program": "dft", "known_error": "On alloys and other crystals with few anions or none in our tests, it missed measured formation enthalpies by 0.05 eV per atom and volumes by 1.5% on average. Its competing phases and elements may have used any of our builds. Put on one zero, their energies agreed within 0.13 meV per atom in nine of ten, but about one magnetic run in fifty ended in another state."}, "notes": ["A learned potential took the relaxation's first steps, and DFT finished it. No distortion of lower symmetry was looked for, except any that an order of spins or orbitals brings, so the crystal may be unstable against one.", "The hull is built from a list of measured and predicted phases of these elements, in the same method. Most of those were relaxed by a learned potential and then loosely by DFT, which in a few left the potential's cell as it was.", "In our tests the cohesive energies of 22 transition metals missed by 0.4 eV per atom on average, and a compound carries its elements' errors in proportion.", "The states at the Fermi level are averaged over about 0.1 eV.", "A label such as Ni1 counts that element's sites, in the structure's order.", "The formation energy is relative to bcc Mo, ferromagnetic fcc Ni and fcc Al.", "Our list of phases has no other structure of this formula, so none was compared."], "structure": {"cell": {"a": 3.556, "c": 10.579}, "sites": [["Mo", "1a", 0, 0, 0], ["Ni", "1c", 0.5, 0.5, 0], ["Ni", "2e", 0, 0.5, 0.5], ["Ni", "2h", 0.5, 0.5, 0.3343], ["Ni", "4i", 0, 0.5, 0.1673], ["Al", "2g", 0, 0, 0.3395]], "relaxed_in": "r²SCAN", "before_relaxation": {"source": "a calculated one, made by putting other elements into a structure from the Materials Project or the Crystallography Open Database and relaxing it with the learned potential PET-OMat", "space_group": "P4/mmm", "cell": {"a": 3.582, "c": 10.693}, "sites": [["Mo", "1a", 0, 0, 0], ["Ni", "1c", 0.5, 0.5, 0], ["Ni", "2e", 0, 0.5, 0.5], ["Ni", "2h", 0.5, 0.5, 0.3337], ["Ni", "4i", 0, 0.5, 0.1671], ["Al", "2g", 0, 0, 0.3391]]}}, "values": {"formation_energy_eV_per_atom": -0.302, "energy_above_hull_meV_per_atom": 0, "cohesive_energy_eV_per_atom": 4.86, "band_gap_eV": 0.0, "states_at_fermi_level_per_eV_per_atom": 0.36, "unenhanced_sommerfeld_coefficient_mJ_per_K2_per_mol_of_atoms": 0.86, "density_g_per_cm3": 8.42, "volume_Å3_per_atom": 11.15, "magnetic_order": "none", "dimensions_of_bonding": 3, "is_polar": false, "nearest_neighbours_Å": {"Ni–Al": 2.46, "Ni–Ni": 2.5, "Mo–Ni": 2.51}, "neighbours": {"Mo": "12 Ni at 2.51 Å [cuboctahedron]", "Ni1": "8 Ni at 2.51 Å and 4 Mo at 2.51 Å [cuboctahedron]", "Ni2": "4 Al at 2.46 Å and 8 Ni (4 at 2.50 and 4 at 2.51 Å) [cuboctahedron]", "Ni3": "8 Ni (4 at 2.50 and 4 at 2.51 Å) and 4 Al at 2.51 Å [cuboctahedron]", "Ni4": "8 Ni at 2.51 Å, 2 Mo at 2.51 Å and 2 Al at 2.55 Å [cuboctahedron]", "Al": "12 Ni (4 at 2.46, 4 at 2.51 and 4 at 2.55 Å) [cuboctahedron]"}, "shortest_distances_of_other_pairs_Å": {"Al–Al": 3.4, "Mo–Mo": 3.56, "Mo–Al": 3.59}, "lowest_mixture_of_other_formulas": [{"formula": "MoNi12Al3", "space_group": "P4/mmm", "share_of_atoms": 0.889, "formation_energy_eV_per_atom": -0.333, "structure_is_from": "Alexandria"}, {"formula": "MoNi3", "space_group": "Pmmn", "share_of_atoms": 0.111, "formation_energy_eV_per_atom": -0.054, "structure_is_from": "the Materials Project"}], "energy_above_that_mixture_meV_per_atom": 0}, "notes_on_the_results": {"notes": ["The relaxed crystal is itself among the listed phases, one from Alexandria.", "No lower state came from starting with parallel or opposed spins."]}, "run_times": {"relaxation_and_ground_state": ["The learned potential PET-OMat, first guess at the structure, which DFT may not use (12 atoms): 7 s on 4 vCPUs (AMD EPYC).", "r²SCAN single point, 9 runs (12 atoms): from 18 s (256 k-points, light settings) to 77 s (256 k-points, spin-polarised, light settings) on 4 vCPUs (Intel Xeon), summing to 6.9 min.", "r²SCAN single point, 2 runs (24 atoms, 128 k-points, spin-polarised, light settings): 23 to 50 s each on 16 vCPUs (Intel Xeon).", "r²SCAN relaxation (12 atoms, 288 k-points, 7 steps): 11 s on 16 vCPUs (Intel Xeon).", "r²SCAN single point with band energies (12 atoms, 324 k-points, bands at 164 k-points): 23 s on 16 vCPUs (Intel Xeon).", "Together these used 57 vCPU-minutes."]}}